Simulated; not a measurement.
{"formula": "La3Pt4In4", "space_group": "Immm", "property": "electric field gradients and quadrupole couplings", "method": {"name": "r²SCAN", "program": "dft", "known_error": "These runs use's own PAW data, which differ from the ground state's."}, "notes": ["The gradients are for atoms at rest. Vzz is the tensor's principal value of largest size. A coupling is the size of eQVzz/h, for the isotope's tabulated quadrupole moment Q (Stone, IAEA, INDC(NDS)-0833, 2021). A site's number counts its element's sites in the structure's order.", "Spin–orbit coupling is left out, which can move the gradients at and beside Pt and In. In our tests it moved some heavy elements' by next to nothing, and Bi's in Bi₂Se₃ by over half."], "caution": "Some of these results are doubtful; see the notes after them.", "values": {"sites": {"La1": {"Vzz_1e21_V_per_m2": -1.95, "asymmetry": 0.42, "isotope": "139La", "quadrupole_coupling_size_MHz": 9.74, "highest_NQR_line_MHz": 2.05}, "La2": {"Vzz_1e21_V_per_m2": -11.6, "asymmetry": 0.16, "isotope": "139La", "quadrupole_coupling_size_MHz": 57.6, "highest_NQR_line_MHz": 12.3}, "Pt1": {"Vzz_1e21_V_per_m2": -38.8, "asymmetry": 0.52, "Vzz_axis": "along c"}, "Pt2": {"Vzz_1e21_V_per_m2": -7.88, "asymmetry": 0.93, "Vzz_axis": "along b"}, "In": {"Vzz_1e21_V_per_m2": -7.95, "asymmetry": 0.06, "isotope": "115In", "quadrupole_coupling_size_MHz": 148, "highest_NQR_line_MHz": 24.7}}}, "structure": {"cell": {"a": 4.168, "b": 8.027, "c": 15.343}, "sites": [["La", "2a", 0, 0, 0], ["La", "4j", 0.5, 0, 0.3853], ["Pt", "4h", 0, 0.2124, 0.5], ["Pt", "4i", 0, 0, 0.2306], ["In", "8l", 0, 0.3046, 0.3257]], "relaxed_in": "r²SCAN", "starting_structure": "a calculated one from the Alexandria database"}, "ground_state": {"method": "r²SCAN", "program": "dft", "energy_above_hull_meV_per_atom": 0, "magnetic_order": "none"}, "notes_on_the_results": {"notes": ["By Löwdin's projections in the DFT code, Pt1's d orbitals hold 9.06 electrons, and dxy + dx²−y² − (dxz + dyz)/2 − dz² is +0.02, with z along the axis of Vzz; Pt2's d orbitals hold 9.07 electrons, and dxy + dx²−y² − (dxz + dyz)/2 − dz² is +0.03, with z along the axis of Vzz. These counts move charge from anions to cations, so they compare only between sites with like neighbours, and to about 0.03 electron. A positive imbalance makes Vzz more positive, but uneven p orbitals, which aren't counted, often outweigh it.", "The gradient at Pt1 and Pt2 is what is left of large parts that cancel.", "At La1, La2 and In, a coarser mesh of k-points may change the gradient by up to a quarter, or by 0.04 × 10²¹ V/m² where it is small.", "We haven't compared a gradient at Pt1 and Pt2 with measurement, so the known error doesn't cover it.", "Where the asymmetry is near 1, Vzz's sign and axis say little."]}, "run_times": {"this_property": ["r²SCAN single point with electric field gradients (11 atoms, 960 k-points): 77 s on 4 vCPUs (Intel Xeon).", "r²SCAN single point with electric field gradients on a coarser k-mesh as a check (11 atoms, 384 k-points): 32 s on 4 vCPUs (Intel Xeon).", "r²SCAN single point (11 atoms, 384 k-points): 19 s on 16 vCPUs (AMD EPYC).", "Together these used 12 vCPU-minutes."]}}